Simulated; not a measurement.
{"formula": "Na2MnOsO6", "space_group": "I4/m", "property": "magnetic ground state among collinear orders", "method": {"name": "r²SCAN+U (U = 1.7 eV on Mn)", "program": "dft", "known_error": "On oxides and halides with a U in our tests, it told rightly whether a magnet has a net moment or is an antiferromagnet in 158 of 184, missed measured ordered moments by 0.3 μB on average, and gave an order to 10 of 11 that really have none. Its competing phases and elements may have used any of our builds. Put on one zero, their energies agreed within 0.13 meV per atom in nine of ten, but about one magnetic run in fifty ended in another state."}, "notes": ["The moments are spins alone, and a site's is that within a sphere whose radius is about 0.4 of its atom's shortest bond.", "A label such as O1 counts that element's sites, in the structure's order.", "The values with spin–orbit coupling rest on a further run, with no atom moved and the spins started along c. All the others leave it out.", "Moments that are too large can reverse the polarisation's sign, as they do in iron."], "caution": "Some of these results are doubtful; see the notes after them.", "values": {"magnetic_order": "ferromagnetic", "kind_of_order_is_decided_in_this_method": true, "net_moment_μB_per_formula_unit": 3.47, "magnetisation_T": 0.37, "site_moments_μB": {"Mn": 3.29, "Os": -0.2, "O1": 0.04}, "spin_polarisation_at_fermi_level_percent": -68, "with_spin_orbit": {"sizes_of_spin_moments_μB": {"Mn": 3.29, "Os": 0.19}, "net_spin_moment_μB_per_formula_unit": 3.5}, "without_it_on_the_same_k_points": {"sizes_of_spin_moments_μB": {"Mn": 3.29, "Os": 0.2}, "net_spin_moment_μB_per_formula_unit": 3.5}, "list_of_orders": [{"order": "parallel spins", "energy_meV_per_magnetic_atom": 0}, {"order": "spins opposed in all of the Mn–Mn pairs at 5.20 Å and half at 5.46 Å", "energy_meV_per_magnetic_atom": 41}, {"order": "spins opposed in half of the Mn–Mn pairs at 5.20 Å and 1/4 at 5.46 Å", "energy_meV_per_magnetic_atom": 46}, {"order": "spins opposed in none of the Mn–Mn pairs at 5.20 Å and all at 5.46 Å", "energy_meV_per_magnetic_atom": 92}]}, "structure": {"cell": {"a": 5.202, "c": 8.065}, "sites": [["Na", "4d", 0, 0.5, 0.25], ["Mn", "2a", 0, 0, 0], ["Os", "2b", 0, 0, 0.5], ["O", "4e", 0, 0, 0.2704], ["O", "8h", 0.1895, 0.3147, 0]], "relaxed_in": "r²SCAN+U (U = 1.7 eV on Mn)", "starting_structure": "a calculated one from the Open Quantum Materials Database"}, "ground_state": {"method": "r²SCAN+U", "program": "dft", "energy_above_hull_meV_per_atom": 52}, "notes_on_the_results": {"notes": ["By their coarse meshes of k-points, the list's energies can be several meV off.", "The polarisation is averaged over about 0.1 eV, and is negative since it favours the minority spin.", "The pairs that O bridges at over 140° are Mn–O–Os at 3.68 Å (152°) and 4.03 Å (180°), all opposed.", "This is the lowest state found from 12 collinear starts. The list's distances and energies, per Mn, are from rougher runs with fewer k-points, on the structure relaxed from parallel spins. With the two compared states relaxed and with the full k-points, the best other state lies 33 meV per Mn higher. The list leaves out further states, from +104 up.", "The electrons with a U may settle in several states, and this is the lowest that a search found in this cell.", "The crystal comes out as a metal with its U, which suits insulators: a U favours moments, and an order of charges or orbitals that would open a gap can be missed."]}}